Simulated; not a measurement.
{"subject": "A step of wet etching: the Si–Ge bond of Si(OH)–Ge at a corner of a ten-atom cage cut from silicon and capped with H, as on a (111) face, with Si elsewhere, attacked in water by water, with 3 further water molecules", "context": "The cluster is a free molecule that stands for one site of SiGe, with no lattice to hold it. The etchant is met in rinses and every aqueous bath. Clusters and etchants are crossed systematically, so this needn't be a workable etch, and one step's rate isn't a film's etch rate.", "cluster_smiles": "O[Si:1]12[SiH2][SiH]3[SiH2][SiH]([SiH2][SiH]([SiH2]3)[GeH2:2]1)[SiH2]2", "etchant_smiles": "[OH2:3]", "numbered_atoms": "1 is the centre, 2 leaves it, and 3 or an atom like it attacks. Protons on N, O, S and halogens are free to move, so the names are of the starting forms.", "total_charge": 0, "method": {"search": "A learned potential (OrbMol-v2), with a correction for the solvent that we fitted to DFT, searched at random for the complexes, intermediates and saddles, with protons passing directly or by way of the other molecules. It kept only paths on which the named etchant breaks the named bond, though a water may bind the centre too, and which leave the cluster's other bonds whole. So an attack by another of the molecules, on another bond or on a capping group may be faster. Most of that search ran on a quicker network that we taught to copy the potential, which then refined the lowest. All structures are closed shells, so no path by way of radicals, or of the solid's own electrons and holes, was searched.", "structures_and_vibrations": "B3LYP-D4 in PySCF, in a C-PCM continuum of water with SMD's radii (but at least 2 Å for metals), then converged the lowest candidates, followed each saddle downhill to both its ends by relaxations in short steps, and gave the vibrations, by differences of its forces. Its basis is def2-SVP on H to F, and def2-TZVP on heavier atoms without the main groups' f functions, with diffuse functions on N, chalcogens and halogens. Every structure, vibration and energy here is from DFT or beyond. ", "energies": "Final energies are single points by PySCF, in the def2-TZVPD basis with density fitting, in SMD's continuum of water at 25 °C, with SMD18's radii for Br and I and at least 2 Å for each metal. Elements past Kr have def2's scalar-relativistic core potentials, and there is no other relativity, no spin–orbit coupling and no counterpoise correction. The second continuum is C-PCM, with 1.2 times the van der Waals radii (1.32 Å for H, and at least 2.4 Å for metals) and no surface tensions. The values in a vacuum are on the same structures. There most ions with two or more negative charges don't bind their last electrons, which only the basis holds in.", "charges_and_bond_orders": "Charges, Wiberg's bond orders (both in intrinsic atomic orbitals) and frontier levels are ωB97M-V's in SMD. Atoms are numbered by their lines in that point's own structure, and angles are in degrees.", "free_energies": "A free energy adds to each method's energy the zero-point and thermal terms of a rigid rotor and harmonic oscillator, with Grimme's free-rotor entropy for soft modes, at 1 mol/L. Each state is the lowest arrangement that was found for it, with no symmetry number or entropy of conformers, so values are for one bond. Changes of conformer and of hydrogen bonds, the moves of protons away from an intermediate's centre or within the reactants' and products' complexes, and a metal's uptake of water are all taken to be fast.", "barriers_and_rates": "The barrier is the largest rise in free energy along the path, from the separate reactants, their complex, or any intermediate that is reached before that rise's top. B3LYP-D4, with estimated thermal terms, judges which minima off the path are so reached. But where such a minimum seemed deep enough to raise the barrier, and its way in lay within about 30 kJ/mol of that top, ωB97M-V at 25 °C settles it for all methods. Every method's barrier is along the path that is lowest by ωB97M-V, which needn't be its own lowest. Rates are Eyring's, with no tunnelling or recrossing. The continuum is that of pure water at 25 °C at every temperature, which is a rough stand-in for a hot or concentrated bath, and its own entropy is counted in the energy. Bringing molecules together costs a gas's entropy here, so a barrier from the separate reactants probably grows too fast with temperature, by roughly 15 kJ/mol in 100 K, and these rates give no reliable activation energy."}, "known_errors": "These calculations missed their check against measurements, in every method. On 31 measured rates of molecules in water, ωB97M-V's barriers are 13 kJ/mol (17%) off on average, which is over a hundredfold in rate. It orders 49 of 53 clearly different pairs of molecules' rates rightly, but its differences are about as far off as the measured ones are large. Against 19 etch rates of Si, Ge and their compounds, each taken as one site's barrier, it's 27 kJ/mol (30%) off, and orders only 16 of 21 clear pairs rightly, so it doesn't predict selectivities. Its 22 activation energies are 30 kJ/mol (51%) too low on average. No molecule tested an oxidation, fluoride's attack on Si, or any bond of Si or Ge but Si–O, and nothing tested HfO₂, ZrO₂, a low-k film or any III–V compound but AlN. For bonds of Ge, ωB97M-V rightly makes SiGe slower than Si in TMAH, but with a barrier 40 kJ/mol (46%) too high. That of Ge in H₂O₂ is 57 (83%) too high, which wrongly makes it slower than Si there, though it really etches far faster. In our own tests, three new searches in place of the one, with an earlier and less thorough way of following them up, moved 102 barriers by 4 kJ/mol (6%) on average, 13 of them by over 10, and by at most 26. Converging and vibrating the structures again in a triple-zeta basis on every atom moved 21 smaller cases' barriers by 1.2 kJ/mol (1.4%) on average, and by at most 4. The forces leave out the grid's response. Adding it, on a finer grid, moved 34 structures' free energies by 0.3 kJ/mol on average (0.4% of a typical barrier), and by at most 3.", "separate_reactants": {"about": "The zero of every level is the cluster alone at 1 mol/L, and the etchant together with its waters at 13.8 mol/L, which is pure water's 55.3 shared among such clusters, each in the continuum.", "cluster": {"centre": "Si2", "centre's_charge": 0.59, "centre's_neighbours": [{"atoms": "Si2–Ge10", "group": "GeH₂(Si), which leaves", "length_ang": 2.394, "bond_order": 0.96, "charge": 0.07}, {"atoms": "Si2–O1", "group": "OH", "length_ang": 1.681, "bond_order": 0.74, "charge": -0.89, "hydrogen_bonds_accepted": 0, "angle_from_the_leaving_atom": 107}, {"atoms": "Si2–Si3", "group": "SiH₂(Si)", "length_ang": 2.353, "bond_order": 0.95, "charge": 0.19, "angle_from_the_leaving_atom": 109}, {"atoms": "Si2–Si11", "group": "SiH₂(Si)", "length_ang": 2.353, "bond_order": 0.95, "charge": 0.19, "angle_from_the_leaving_atom": 109}], "highest_filled_eV": -9.025, "lowest_empty_eV": 0.227}, "etchant_with_its_waters": {"molecules": "4 H₂O", "highest_filled_eV": -11.552}}, "mechanism": "direct: no adduct of the new group was found to lie on the path", "lowest_path_found": [{"point": "the reactants' complex", "molecules": "GeSi₉H₁₆O + 4 H₂O", "free_energy_at_25_C_kJ_per_mol": {"ωB97M-V": 13.6, "PBE0-D3(BJ)": 7.7, "r²SCAN-D4": 9.6, "LC-ωPBE-D3(BJ)": 11.8, "ωB97M-V in C-PCM": 15.6}, "energy_without_thermal_terms_by_ωB97M-V_kJ_per_mol": -34.6, "centre": "Si2", "centre's_charge": 0.57, "centre's_neighbours": [{"atoms": "Si2–Ge10", "group": "GeH₂(Si), which leaves", "length_ang": 2.403, "bond_order": 0.93, "charge": 0.04}, {"atoms": "Si2–O1", "group": "OH", "length_ang": 1.674, "bond_order": 0.75, "charge": -0.88, "hydrogen_bonds_accepted": 1, "angle_from_the_leaving_atom": 112}, {"atoms": "Si2–Si3", "group": "SiH₂(Si)", "length_ang": 2.353, "bond_order": 0.95, "charge": 0.2, "angle_from_the_leaving_atom": 108}, {"atoms": "Si2–Si11", "group": "SiH₂(Si)", "length_ang": 2.346, "bond_order": 0.97, "charge": 0.21, "angle_from_the_leaving_atom": 108}]}, {"point": "saddle 1", "what": "Between the two ends of its descents, Si2–O14 forms, Si2–Ge10 breaks and H36 moves from O14 to O13.", "unstable_mode_per_cm": "581i", "that_mode_mostly_changes": ["O14–H36", "O13–H36"], "free_energy_at_25_C_kJ_per_mol": {"ωB97M-V": 63.7, "PBE0-D3(BJ)": 60.6, "r²SCAN-D4": 56.7, "LC-ωPBE-D3(BJ)": 72.5, "ωB97M-V in C-PCM": 75.1}, "energy_without_thermal_terms_by_ωB97M-V_kJ_per_mol": 24.8, "note": "By ωB97M-V, with the thermal terms, it lies under a neighbouring minimum, and so is no barrier from that side.", "centre": "Si2", "centre's_charge": 0.89, "centre's_neighbours": [{"atoms": "Si2–Ge10", "group": "GeH₂(Si), which leaves", "length_ang": 2.782, "bond_order": 0.52, "charge": -0.23}, {"atoms": "Si2–O1", "group": "OH", "length_ang": 1.689, "bond_order": 0.71, "charge": -0.9, "hydrogen_bonds_accepted": 0, "angle_from_the_leaving_atom": 89}, {"atoms": "Si2–Si3", "group": "SiH₂(Si)", "length_ang": 2.346, "bond_order": 0.92, "charge": 0.16, "angle_from_the_leaving_atom": 86}, {"atoms": "Si2–Si11", "group": "SiH₂(Si)", "length_ang": 2.347, "bond_order": 0.93, "charge": 0.18, "angle_from_the_leaving_atom": 86}, {"atoms": "Si2–O14", "group": "OH", "length_ang": 1.838, "bond_order": 0.44, "charge": -0.8, "hydrogen_bonds_accepted": 1, "angle_from_the_leaving_atom": 176}], "other_changing_bonds": [{"atoms": "O13–H36", "length_ang": 1.188, "bond_order": 0.44}, {"atoms": "O14–H36", "length_ang": 1.226, "bond_order": 0.4}]}, {"point": "intermediate 1", "what": "an intermediate with the bond broken and a new group on the centre", "molecules": "GeSi₉H₁₇O₂⁻ + H₃O⁺ + 2 H₂O", "free_energy_at_25_C_kJ_per_mol": {"ωB97M-V": 72.3, "PBE0-D3(BJ)": 73.7, "r²SCAN-D4": 70.2, "LC-ωPBE-D3(BJ)": 90.3, "ωB97M-V in C-PCM": 82.6}, "energy_without_thermal_terms_by_ωB97M-V_kJ_per_mol": 22.4, "centre": "Si2", "centre's_charge": 1.0, "centre's_neighbours": [{"atoms": "Si2–Ge10", "group": "GeH₂(Si), which leaves", "length_ang": 3.231, "bond_order": 0.2, "charge": -0.37}, {"atoms": "Si2–O1", "group": "OH", "length_ang": 1.707, "bond_order": 0.67, "charge": -0.87, "hydrogen_bonds_accepted": 1, "angle_from_the_leaving_atom": 177}, {"atoms": "Si2–Si3", "group": "SiH₂(Si)", "length_ang": 2.344, "bond_order": 0.94, "charge": 0.18, "angle_from_the_leaving_atom": 77}, {"atoms": "Si2–Si11", "group": "SiH₂(Si)", "length_ang": 2.344, "bond_order": 0.94, "charge": 0.17, "angle_from_the_leaving_atom": 77}, {"atoms": "Si2–O12", "group": "OH", "length_ang": 1.705, "bond_order": 0.66, "charge": -0.84, "hydrogen_bonds_accepted": 1, "angle_from_the_leaving_atom": 81}]}, {"point": "saddle 2", "what": "Between the two ends of its descents, H37 moves from O14 to Ge10.", "unstable_mode_per_cm": "891i", "that_mode_mostly_changes": ["O14–H37", "Ge10–H37"], "free_energy_at_25_C_kJ_per_mol": {"ωB97M-V": 75.1, "PBE0-D3(BJ)": 77.0, "r²SCAN-D4": 64.1, "LC-ωPBE-D3(BJ)": 90.1, "ωB97M-V in C-PCM": 80.0}, "energy_without_thermal_terms_by_ωB97M-V_kJ_per_mol": 37.3, "centre": "Si2", "centre's_charge": 1.08, "centre's_neighbours": [{"atoms": "Si2–Ge10", "group": "GeH₂(Si), which leaves", "length_ang": 4.747, "bond_order": 0, "charge": -0.24}, {"atoms": "Si2–O1", "group": "OH", "length_ang": 1.67, "bond_order": 0.73, "charge": -0.88, "hydrogen_bonds_accepted": 1, "angle_from_the_leaving_atom": 86}, {"atoms": "Si2–Si3", "group": "SiH₂(Si)", "length_ang": 2.352, "bond_order": 0.93, "charge": 0.16, "angle_from_the_leaving_atom": 67}, {"atoms": "Si2–Si11", "group": "SiH₂(Si)", "length_ang": 2.352, "bond_order": 0.93, "charge": 0.15, "angle_from_the_leaving_atom": 67}, {"atoms": "Si2–O15", "group": "OH", "length_ang": 1.665, "bond_order": 0.76, "charge": -0.9, "hydrogen_bonds_accepted": 0, "angle_from_the_leaving_atom": 162}], "other_changing_bonds": [{"atoms": "Ge10–H37", "length_ang": 1.904, "bond_order": 0.48}, {"atoms": "O14–H37", "length_ang": 1.208, "bond_order": 0.43}]}, {"point": "the products' complex", "molecules": "GeSi₉H₁₈O₂ + 3 H₂O", "free_energy_at_25_C_kJ_per_mol": {"ωB97M-V": -42.7, "PBE0-D3(BJ)": -24.8, "r²SCAN-D4": -36.0, "LC-ωPBE-D3(BJ)": -35.7, "ωB97M-V in C-PCM": -33.3}, "energy_without_thermal_terms_by_ωB97M-V_kJ_per_mol": -87.1, "centre": "Si2", "centre's_charge": 1.08, "centre's_neighbours": [{"atoms": "Si2–Ge10", "group": "GeH₃(Si), which leaves", "length_ang": 4.454, "bond_order": 0, "charge": 0.24}, {"atoms": "Si2–O1", "group": "OH", "length_ang": 1.67, "bond_order": 0.74, "charge": -0.9, "hydrogen_bonds_accepted": 0}, {"atoms": "Si2–Si3", "group": "SiH₂(Si)", "length_ang": 2.359, "bond_order": 0.93, "charge": 0.15}, {"atoms": "Si2–Si11", "group": "SiH₂(Si)", "length_ang": 2.359, "bond_order": 0.93, "charge": 0.15}, {"atoms": "Si2–O14", "group": "OH", "length_ang": 1.658, "bond_order": 0.76, "charge": -0.89, "hydrogen_bonds_accepted": 1}]}], "barrier": {"at_25_C_kJ_per_mol": {"ωB97M-V": 75.1, "PBE0-D3(BJ)": 77.0, "r²SCAN-D4": 70.2, "LC-ωPBE-D3(BJ)": 90.3, "ωB97M-V in C-PCM": 82.6}, "range_over_the_methods_kJ_per_mol": 20.1, "that_range_as_percent_of_ωB97M-V's_barrier": 27, "by_ωB97M-V_it_runs": "from the separate reactants to saddle 2", "its_parts_by_ωB97M-V_kJ_per_mol": {"energy_in_a_vacuum": 72.8, "the_continuum": -35.4, "zero_point_energy": -8.5, "thermal_enthalpy": -0.2, "minus_T_times_entropy": 46.4}, "the_same_rise_by_the_structures'_B3LYP-D4_kJ_per_mol": 82.4}, "rates": [{"celsius": 25, "barrier_by_ωB97M-V_kJ_per_mol": 75.1, "log10_of_the_rate_per_second_in_pure_water": {"ωB97M-V": -0.4, "PBE0-D3(BJ)": -0.7, "r²SCAN-D4": 0.5, "LC-ωPBE-D3(BJ)": -3.0, "ωB97M-V in C-PCM": -1.7}}, {"celsius": 80, "barrier_by_ωB97M-V_kJ_per_mol": 84.5, "log10_of_the_rate_per_second_in_pure_water": {"ωB97M-V": 0.4, "PBE0-D3(BJ)": 0.1, "r²SCAN-D4": 1.1, "LC-ωPBE-D3(BJ)": -1.9, "ωB97M-V in C-PCM": -0.7}}, {"celsius": 160, "barrier_by_ωB97M-V_kJ_per_mol": 98.4, "log10_of_the_rate_per_second_in_pure_water": {"ωB97M-V": 1.1, "PBE0-D3(BJ)": 0.9, "r²SCAN-D4": 1.7, "LC-ωPBE-D3(BJ)": -0.8, "ωB97M-V in C-PCM": 0.2}}], "net_reaction": {"about": "That bond's reaction with the neutral reagent, between separate molecules in the continuum with no explicit water, each at 1 mol/L but for water, which is pure. Against eight measured equilibria, ωB97M-V's net reactions are 28 kJ/mol (109%) too favourable for the four in which HF replaces a borate's OH, and 6 (47%) off on average for the rest.", "smiles": "O + O[Si]12[SiH2][SiH]3[SiH2][SiH]([SiH2][SiH]([SiH2]3)[GeH2]1)[SiH2]2 >> O[Si]1(O)[SiH2][SiH]2[SiH2][SiH]([GeH3])[SiH2][SiH]([SiH2]2)[SiH2]1", "free_energy_at_25_C_kJ_per_mol": {"ωB97M-V": -40.7, "PBE0-D3(BJ)": -22.6, "r²SCAN-D4": -35.0, "LC-ωPBE-D3(BJ)": -30.0, "ωB97M-V in C-PCM": -42.6}, "energy_without_thermal_terms_by_ωB97M-V_kJ_per_mol": -63.5}, "other_saddles_or_held_points": {"about": "These are the structures' own B3LYP-D4 energies, with no thermal terms, above the reactants' complex. None is on the paths above.", "list": [{"between": ["intermediate 1", "a side reaction's product"], "is_a_saddle": true, "energy_kJ_per_mol": 82.2, "changing_bonds_ang": ["O–Si 1.82", "O–H 1.23", "Si–Ge 2.85", "O–H 1.18"]}, {"between": ["intermediate 1", "an intermediate with the bond broken and a new group on the centre"], "is_a_saddle": true, "energy_kJ_per_mol": 87.7, "changing_bonds_ang": ["O–H 1.16", "O–H 1.26"]}, {"between": ["the reactants' complex", "an intermediate with the bond broken and a new group on the centre"], "is_a_saddle": true, "energy_kJ_per_mol": 100.3, "changing_bonds_ang": ["Si–Ge 2.55", "Si–O 1.89"]}, {"between": ["an intermediate with the bond broken and a new group on the centre", "an adduct"], "is_a_saddle": true, "energy_kJ_per_mol": 114.5, "changing_bonds_ang": ["Si–Ge 2.88"]}]}, "starts_in_the_search": 9757, "series": ["M(OH)–M′ in a ten-atom cage, as on a (111) face, in which what changes is the elements", "Si(OH)–Ge at a corner of a ten-atom cage cut from silicon and capped with H, as on a (111) face, with Si elsewhere with each etchant"], "structures_ang": {"the separate cluster": ["O -2.945 -1.892 1.691", "Si -1.679 -1.040 0.986", "Si 0.013 -0.554 2.547", "Si 1.805 0.537 1.488", "Si 1.036 2.537 0.530", "Si -0.632 2.065 -1.052", "Si 0.269 0.694 -2.731", "Si 1.049 -1.311 -1.795", "Si 2.697 -0.834 -0.195", "Ge -0.775 -2.444 -0.728", "Si -2.419 0.970 0.010", "H -3.428 -1.461 2.414", "H -0.528 0.317 3.629", "H 0.493 -1.815 3.180", "H 2.862 0.840 2.497", "H 2.168 3.249 -0.127", "H 0.489 3.428 1.592", "H -1.123 3.337 -1.657", "H -0.771 0.402 -3.758", "H 1.389 1.408 -3.406", "H 1.617 -2.182 -2.864", "H 3.847 -0.141 -0.842", "H 3.204 -2.101 0.401", "H -1.867 -2.778 -1.770", "H -0.280 -3.775 -0.117", "H -3.495 0.682 -0.981", "H -2.996 1.862 1.056"], "the reactants' complex": ["O 0.528 -1.248 -2.102", "Si -0.178 -0.228 -0.980", "Si -0.223 1.986 -1.774", "Si -1.323 3.386 -0.242", "Si -3.509 2.594 0.087", "Si -3.444 0.409 0.941", "Si -2.297 0.421 2.989", "Si -0.108 1.205 2.675", "Si -0.181 3.383 1.809", "Ge 0.996 -0.247 1.117", "Si -2.362 -0.997 -0.600", "O 3.006 -0.597 -2.752", "O 4.453 -1.881 -0.858", "O 0.682 -3.915 -1.491", "O 2.741 -3.663 0.298", "H 1.462 -1.009 -2.384", "H 1.173 2.467 -1.986", "H -0.921 2.040 -3.089", "H -1.372 4.774 -0.785", "H -4.228 3.483 1.042", "H -4.253 2.613 -1.203", "H -4.837 -0.085 1.154", "H -3.023 1.296 3.953", "H -2.265 -0.955 3.559", "H 0.620 1.202 3.977", "H -0.877 4.290 2.765", "H 1.203 3.900 1.615", "H 2.465 0.193 0.927", "H 1.011 -1.676 1.713", "H -2.315 -2.390 -0.074", "H -3.128 -1.019 -1.878", "H 3.133 0.354 -2.614", "H 3.575 -1.040 -2.067", "H 5.191 -2.392 -1.222", "H 3.851 -2.552 -0.442", "H -0.156 -4.157 -1.067", "H 0.571 -2.968 -1.749", "H 1.977 -3.789 -0.321", "H 2.360 -3.193 1.057"], "saddle 1": ["O -1.329 -3.554 -0.285", "Si -0.591 -2.042 -0.135", "Si -0.954 -0.889 1.876", "Si -0.710 1.448 1.733", "Si 1.023 2.049 0.275", "Si 0.534 1.317 -1.897", "Si -1.484 2.303 -2.577", "Si -3.173 1.534 -1.151", "Si -2.701 2.423 0.964", "Ge -2.958 -0.874 -1.010", "Si 0.395 -1.031 -2.010", "O 4.125 -0.366 -0.915", "O 2.998 -1.811 1.025", "O 0.954 -2.907 0.362", "O 2.712 -0.305 3.209", "H -2.272 -3.536 -0.502", "H -2.333 -1.172 2.369", "H -0.038 -1.361 2.963", "H -0.390 1.962 3.099", "H 1.162 3.534 0.269", "H 2.324 1.491 0.740", "H 1.638 1.746 -2.807", "H -1.761 1.912 -3.990", "H -1.345 3.789 -2.554", "H -4.493 2.061 -1.620", "H -3.796 2.111 1.928", "H -2.553 3.908 0.937", "H -3.432 -1.319 -2.449", "H -4.234 -1.260 -0.162", "H 1.779 -1.535 -2.276", "H -0.398 -1.389 -3.221", "H 3.669 -0.524 -1.758", "H 4.017 0.586 -0.753", "H 2.864 -1.221 1.822", "H 3.382 -1.249 0.291", "H 1.978 -2.323 0.697", "H 0.837 -3.685 0.931", "H 2.718 0.639 2.986", "H 1.835 -0.459 3.597"], "intermediate 1": ["O -1.190 2.052 1.752", "Si -0.724 1.274 0.306", "Si -2.701 0.384 -0.584", "Si -2.918 -1.946 -0.333", "Si -1.743 -2.635 1.575", "Si 0.559 -2.353 1.231", "Si 1.225 -3.525 -0.691", "Si 0.111 -2.621 -2.541", "Si -2.150 -3.133 -2.207", "Ge 0.317 -0.210 -2.369", "Si 1.033 -0.051 1.112", "O -0.179 2.643 -0.551", "O 3.865 2.868 0.307", "O 0.707 3.575 2.993", "O 1.619 4.077 0.670", "H 2.516 3.608 0.517", "H -3.849 0.995 0.163", "H -2.883 0.783 -2.006", "H -4.371 -2.225 -0.122", "H -2.040 -4.069 1.857", "H -2.184 -1.849 2.762", "H 1.286 -2.886 2.423", "H 2.705 -3.383 -0.833", "H 0.956 -4.978 -0.475", "H 0.575 -3.355 -3.764", "H -2.412 -4.586 -1.985", "H -2.973 -2.728 -3.385", "H -0.310 0.166 -3.782", "H 1.846 -0.089 -2.793", "H 2.279 0.190 0.332", "H 1.343 0.384 2.511", "H 0.093 2.455 -1.465", "H -1.999 2.587 1.727", "H 3.701 1.924 0.144", "H 4.341 3.181 -0.480", "H -0.014 2.975 2.672", "H 1.295 3.013 3.523", "H 1.342 3.925 1.657", "H 0.925 3.566 0.129"], "saddle 2": ["O -0.710 1.220 2.647", "Si -0.396 -0.285 1.996", "Si -2.346 -0.865 0.815", "Si -1.962 -2.665 -0.653", "Si 0.126 -3.649 -0.223", "Si 1.838 -2.095 -0.628", "Si 1.693 -1.316 -2.836", "Si -0.364 -0.280 -3.291", "Si -2.022 -1.885 -2.863", "Ge -0.723 1.872 -2.220", "Si 1.644 -0.254 0.827", "O 1.485 2.504 3.607", "O 1.529 3.925 1.213", "O -0.887 3.060 0.639", "O -0.126 -1.424 3.181", "H 0.050 1.681 3.089", "H -2.882 0.307 0.072", "H -3.362 -1.265 1.833", "H -3.033 -3.685 -0.446", "H 0.307 -4.828 -1.117", "H 0.191 -4.138 1.183", "H 3.160 -2.752 -0.406", "H 2.822 -0.367 -3.067", "H 1.903 -2.469 -3.762", "H -0.375 -0.122 -4.782", "H -3.379 -1.319 -3.120", "H -1.863 -3.054 -3.779", "H -1.986 2.281 -3.085", "H 0.379 2.661 -3.042", "H 2.743 -0.283 1.836", "H 1.770 1.013 0.059", "H 0.039 3.442 0.792", "H 1.388 3.039 4.411", "H 1.641 3.450 2.069", "H 2.171 3.515 0.611", "H 2.226 1.903 3.788", "H -0.827 2.478 -0.418", "H -0.877 -1.735 3.710", "H -0.984 2.383 1.361"], "the products' complex": ["O -3.000 -0.758 1.826", "Si -1.986 -0.613 0.507", "Si -1.903 1.682 -0.032", "Si -0.464 2.887 1.393", "Si 0.048 1.626 3.306", "Si 1.246 -0.298 2.699", "Si 3.232 0.332 1.616", "Si 2.802 1.624 -0.295", "Si 1.525 3.498 0.305", "Ge 1.627 0.325 -1.923", "Si -0.054 -1.697 1.317", "O -1.753 -0.816 -3.427", "O -1.883 -3.905 -1.290", "O -2.600 -1.386 -0.826", "O -0.057 -2.980 -3.114", "H -3.842 -0.276 1.819", "H -1.541 1.916 -1.455", "H -3.286 2.207 0.170", "H -1.160 4.140 1.812", "H -1.206 1.245 4.015", "H 0.867 2.449 4.240", "H 1.609 -1.055 3.933", "H 4.071 1.124 2.561", "H 4.001 -0.887 1.241", "H 4.096 2.075 -0.886", "H 1.202 4.302 -0.907", "H 2.326 4.361 1.219", "H 1.367 1.134 -3.210", "H 2.395 -0.962 -2.288", "H -0.519 -2.857 2.132", "H 0.779 -2.237 0.211", "H -1.264 0.021 -3.425", "H -2.107 -0.898 -2.512", "H -1.470 -4.365 -0.544", "H -1.141 -3.680 -1.908", "H 0.265 -0.092 -1.346", "H -2.399 -2.362 -0.932", "H -0.582 -2.162 -3.296", "H 0.761 -2.659 -2.704"]}, "run_times": ["search by a learned potential (OrbMol-v2) plus a model of solvation (39 atoms): 953 s on 32 vCPUs (Intel Xeon).", "convergence of saddles, with the descents to their ends, by B3LYP-D4 in C-PCM water, in PySCF, 8 runs (39 atoms): 1,051 to 7,046 s each on 32 vCPUs (AMD EPYC, Intel Xeon).", "relaxation of the lowest candidates by B3LYP-D4 in C-PCM water, in PySCF, 3 runs (39 atoms): 1,259 to 1,682 s each on 32 vCPUs (AMD EPYC, Intel Xeon).", "vibrations by B3LYP-D4 in C-PCM water, in PySCF, 12 runs (27 to 39 atoms): 943 to 2,532 s each on 32 vCPUs (AMD EPYC, Intel Xeon).", "def2-TZVPD single points in PySCF, in four functionals in SMD water, and in ωB97M-V also in C-PCM and a vacuum, 9 runs (39 atoms): 689 to 1,325 s each on 16 vCPUs (AMD EPYC, Intel Xeon).", "search by a learned potential (OrbMol-v2) plus a model of solvation, 3 runs (12 to 30 atoms): 45 to 453 s each on 16 vCPUs (AMD EPYC).", "relaxation of the lowest candidates by B3LYP-D4 in C-PCM water, in PySCF, 2 runs (27 to 30 atoms): 77 to 738 s each on 16 vCPUs (AMD EPYC).", "relaxation of the lowest candidates by B3LYP-D4 in C-PCM water, in PySCF, 2 runs (3 to 12 atoms): 17 to 133 s each on 4 vCPUs (AMD EPYC).", "vibrations by B3LYP-D4 in C-PCM water, in PySCF, 2 runs (3 to 12 atoms): 7 to 235 s each on 4 vCPUs (AMD EPYC, Intel Xeon).", "search by a learned potential (OrbMol-v2) plus a model of solvation (3 atoms): 10 s on 4 vCPUs (AMD EPYC).", "def2-TZVPD single points in PySCF, in four functionals in SMD water, and in ωB97M-V also in C-PCM and a vacuum, 2 runs (27 to 30 atoms): 686 to 724 s each on 8 vCPUs (AMD EPYC).", "def2-TZVPD single points in PySCF, in four functionals in SMD water, and in ωB97M-V also in C-PCM and a vacuum, 2 runs (3 to 12 atoms): 18 to 81 s each on 4 vCPUs (AMD EPYC)."]}